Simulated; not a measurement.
{"material": "HfO2 with Ti on 6.25% of the cation sites, stress-free", "series": ["Fluorite oxides with 2 Ti on cation sites, in a cell of 32 formula units, stress-free: the host changes", "HfO2 with 2 X on cation sites, in a cell of 32 formula units, stress-free: the element X changes", "HfO2 with n Ti on cation sites, in a cell of 32 formula units, stress-free: the number n changes"], "method": "Plane-wave PAW DFT in our DFT code, with static nuclei, in a neutral periodic cell of 32 formula units, Hf30Ti2O64. Structures were searched with the learned potential PET-MAD, which also proposed the steps, and relaxed on r²SCAN+rVV10's forces at the k-point (¼, ¼, ¼). Values in r²SCAN, PBEsol and LDA are each relaxed again in that functional, on its own lattice, and HSE06's are single points on the r²SCAN+rVV10 structures. Energies, gaps and charges are taken on four k-points that include Γ, after a search for lower electronic states, which also tries spin in the main method, and in the others if the gap is narrow. A gap is between the last filled and the first empty level there, a defect's included. The smooth cutoff is centred at 570 eV, or 510 eV in HSE06. The cell's edges are free and its angles held, but for the monoclinic phase's own. The polar phase's long axis is a, its polar and spacer layers alternate along b, and its polar axis is c. Space groups are those of the pure oxides. Each phase was tested for a plateau by relaxing its atoms further, towards 0.001 eV/Å, and then its cell if they moved, and any fall of over 0.5 meV per formula unit was kept. The cations are in one fixed quasi-random arrangement. Coordinations are Hoppe's effective ones, with their weighted bond lengths. The search for the tetragonal phase leans against forms in which Hf and Zr lose their eighth bond, and of two searches for a sevenfold phase, one that keeps it whole is preferred to one that half collapses. Two cells' levels are lined up by the mean electrostatic potential at their O atoms. There is no vibrational, surface or interface energy.", "known_errors": ["The checks against measurements give mean differences, for r²SCAN+rVV10 unless another method is named. Our marks were set beforehand. A value's is in brackets, and changes between compositions or stresses have to be within 50% of their size, with 80% going the right way.", "The polar phase's lattice constants, against measured ones of HfO2 with Ce, Y or Zr and of ZrO2: 0.6% off on 16 values (mark 1%). This met our marks.", "The HSE06 gap, against a film of Hf0.5Zr0.5O2: 6% too high on 1 value (mark 10%). This met our marks.", "The tetragonal phase's energy over the monoclinic's at 0 K, against the heats of that change in hot HfO2 and ZrO2: 28% too high on 2 values (mark 30%); the change is 98% off. This missed our marks.", "Whether the dopants with which one lab found a high remanent polarisation (Y, La, Sr, Ba, Nd, Sm and Er) favour polar over monoclinic HfO2, at 6.25%, more than those with a low one (Al, Ga, In, Mg, Co and Ni): 42 of 42 pairs go the right way. This met our marks. The order within either group wasn't tested.", "Which way HfO2's phases move with more Y, Sr, Ba, Mg or Ce, against experiment: 5 of 6 go the right way. This met our marks. The wrong one is Mg's.", "Other dopants weren't checked, nor the effects of vacancies or strain.", "VASP's r²SCAN+rVV10 differs by 6% on 23 energies (of 36 meV per formula unit on average).", "In undoped crystals, on 33 energies (of 47 meV per formula unit on average), the differences from the RPA are 6% for r²SCAN+rVV10, 33% for r²SCAN, 13% for PBEsol, 35% for LDA and 50% for HSE06.", "A doped cell's stress-free phases are searched twice, the second time harder. So a lower form may remain.", "Another quasi-random arrangement of the dopants changed 84 energies between phases by 24% on average, and 28 meV per formula unit at most."], "energy_over_the_polar_phase_meV_per_formula_unit": {"monoclinic (P2₁/c)": {"r²SCAN+rVV10": -48.3, "r²SCAN": -65.3, "PBEsol": -64.9, "LDA": -54.0, "HSE06": -73.5, "methods_agree_on_the_sign": "yes"}, "antipolar orthorhombic (Pbca)": {"r²SCAN+rVV10": -17.3, "r²SCAN": -12.7, "PBEsol": -14.5, "LDA": -17.0, "HSE06": -9.7, "methods_agree_on_the_sign": "yes"}, "tetragonal (P4₂/nmc)": {"r²SCAN+rVV10": 62.0, "r²SCAN": 59.0, "PBEsol": 57.5, "LDA": 58.7, "HSE06": 51.6, "methods_agree_on_the_sign": "yes"}, "non-polar orthorhombic (Pbcn)": {"r²SCAN+rVV10": 44.7, "r²SCAN": 1.2, "PBEsol": 43.7, "LDA": 102.2, "HSE06": -25.0, "methods_agree_on_the_sign": "no"}}, "lowest_of_these": {"r²SCAN+rVV10": "monoclinic", "r²SCAN": "monoclinic", "PBEsol": "monoclinic", "LDA": "monoclinic", "HSE06": "monoclinic"}, "r²SCAN+rVV10_over_the_polar_phase_in_two_other_quasi_random_arrangements_searched_once_meV_per_formula_unit": [{"monoclinic": -48.3, "antipolar": -19.0, "tetragonal": 65.7, "Pbcn": 45.9}, {"monoclinic": -48.3, "antipolar": -18.0, "tetragonal": 61.5, "Pbcn": 45.6}], "changes": {"from": "HfO2, stress-free", "the monoclinic (P2₁/c) phase's energy over the polar phase's, in meV per formula unit": {"r²SCAN+rVV10": -4.1, "r²SCAN": -3.6, "PBEsol": -4.1, "LDA": -4.4, "HSE06": -4.2, "methods_agree_on_the_sign": "yes"}, "the antipolar orthorhombic (Pbca) phase's energy over the polar phase's, in meV per formula unit": {"r²SCAN+rVV10": 2.5, "r²SCAN": 3.3, "PBEsol": 2.2, "LDA": 1.6, "HSE06": 3.7, "methods_agree_on_the_sign": "too close to tell"}, "the tetragonal (P4₂/nmc) phase's energy over the polar phase's, in meV per formula unit": {"r²SCAN+rVV10": -19.3, "r²SCAN": -23.7, "PBEsol": -17.8, "LDA": -9.6, "HSE06": -25.6, "methods_agree_on_the_sign": "yes"}, "the non-polar orthorhombic (Pbcn) phase's energy over the polar phase's, in meV per formula unit": {"r²SCAN+rVV10": -21.2, "r²SCAN": -19.2, "PBEsol": -18.9, "LDA": -20.8, "HSE06": -20.9, "methods_agree_on_the_sign": "yes"}, "the polar phase's gap, in eV": {"r²SCAN+rVV10": -1.6, "r²SCAN": -1.6, "PBEsol": -1.38, "LDA": -1.35, "HSE06": -1.46, "methods_agree_on_the_sign": "yes"}, "the polar phase's last filled and first empty levels, in eV": {"HSE06": [0.03, -1.44]}}, "phases": {"polar orthorhombic (Pca2₁)": {"search": "PET-MAD relaxed 51 starts, of which 51 kept this phase, and r²SCAN+rVV10 refined 2.", "r²SCAN+rVV10": {"a_b_c_A": [5.222, 4.999, 5.03], "volume_per_cation_site_A3": 32.82, "by_element": {"Ti": {"coordination": 6.0, "bond_A": 2.022, "bader_charge_e": 2.36}, "Hf": {"coordination": 6.8, "bond_A": 2.129, "bader_charge_e": 2.73}, "O": {"coordination": 3.4, "bond_A": 2.12, "bader_charge_e": -1.35}}, "mean_anion_shifts_from_fluorite_A": {"tetragonal_along_a": 0.356, "polar_along_c": 0.284, "antipolar_along_c": 0.284}, "rms_shift_from_the_pure_phase_A": 0.05}, "r²SCAN": {"a_b_c_A": [5.242, 5.011, 5.047]}, "PBEsol": {"a_b_c_A": [5.219, 4.999, 5.028]}, "LDA": {"a_b_c_A": [5.17, 4.958, 4.982]}, "gap_eV": {"r²SCAN+rVV10": 3.38, "r²SCAN": 3.38, "PBEsol": 3.0, "LDA": 3.02, "HSE06": 4.68}}, "monoclinic (P2₁/c)": {"search": "PET-MAD relaxed 51 starts, of which 51 kept this phase, and r²SCAN+rVV10 refined 2.", "r²SCAN+rVV10": {"a_b_c_A": [5.252, 5.073, 5.165], "angles_deg": [90.0, 90.0, 99.3], "volume_per_cation_site_A3": 33.95, "by_element": {"Ti": {"coordination": 5.8, "bond_A": 2.012, "bader_charge_e": 2.35}, "Hf": {"coordination": 6.7, "bond_A": 2.124, "bader_charge_e": 2.72}, "O": {"coordination": 3.4, "bond_A": 2.117, "bader_charge_e": -1.35}}}, "r²SCAN": {"a_b_c_A": [5.286, 5.096, 5.163], "angles_deg": [90.0, 90.0, 99.5]}, "PBEsol": {"a_b_c_A": [5.261, 5.08, 5.158], "angles_deg": [90.0, 90.0, 99.6]}, "LDA": {"a_b_c_A": [5.204, 5.031, 5.124], "angles_deg": [90.0, 90.0, 99.6]}, "gap_eV": {"r²SCAN+rVV10": 3.35, "r²SCAN": 3.33, "PBEsol": 2.96, "LDA": 2.98, "HSE06": 4.62}, "last_filled_and_first_empty_levels'_shifts_from_the_polar_phase_eV": {"HSE06": [0.05, -0.01]}}, "antipolar orthorhombic (Pbca)": {"search": "PET-MAD relaxed 51 starts, of which 51 kept this phase, and r²SCAN+rVV10 refined 2.", "r²SCAN+rVV10": {"a_b_c_A": [5.204, 4.972, 5.033], "volume_per_cation_site_A3": 32.56, "by_element": {"Ti": {"coordination": 6.4, "bond_A": 2.044, "bader_charge_e": 2.36}, "Hf": {"coordination": 6.9, "bond_A": 2.131, "bader_charge_e": 2.73}, "O": {"coordination": 3.4, "bond_A": 2.123, "bader_charge_e": -1.35}}}, "r²SCAN": {"a_b_c_A": [5.214, 4.987, 5.048]}, "PBEsol": {"a_b_c_A": [5.202, 4.972, 5.031]}, "LDA": {"a_b_c_A": [5.161, 4.929, 4.986]}, "gap_eV": {"r²SCAN+rVV10": 3.42, "r²SCAN": 3.39, "PBEsol": 3.03, "LDA": 3.08, "HSE06": 4.7}, "last_filled_and_first_empty_levels'_shifts_from_the_polar_phase_eV": {"HSE06": [-0.11, -0.1]}}, "tetragonal (P4₂/nmc)": {"search": "PET-MAD relaxed 51 starts, of which 51 kept this phase, and r²SCAN+rVV10 refined 7.", "r²SCAN+rVV10": {"a_b_c_A": [5.187, 5.045, 5.045], "volume_per_cation_site_A3": 33.0, "by_element": {"Ti": {"coordination": 4.3, "bond_A": 1.883, "bader_charge_e": 2.33}, "Hf": {"coordination": 6.5, "bond_A": 2.128, "bader_charge_e": 2.74}, "O": {"coordination": 3.1, "bond_A": 2.11, "bader_charge_e": -1.36}}, "rms_shift_from_the_pure_phase_A": 0.21, "share_of_Hf_and_Zr_with_eight_bonds_of_those_that_vacancies_allow": 0.73}, "r²SCAN": {"a_b_c_A": [5.21, 5.057, 5.058]}, "PBEsol": {"a_b_c_A": [5.178, 5.045, 5.045]}, "LDA": {"a_b_c_A": [5.115, 5.003, 5.003]}, "gap_eV": {"r²SCAN+rVV10": 3.87, "r²SCAN": 3.87, "PBEsol": 3.44, "LDA": 3.41, "HSE06": 5.18}, "last_filled_and_first_empty_levels'_shifts_from_the_polar_phase_eV": {"HSE06": [-0.12, 0.38]}}, "non-polar orthorhombic (Pbcn)": {"search": "PET-MAD relaxed 51 starts, of which 51 kept this phase, and r²SCAN+rVV10 refined 2.", "r²SCAN+rVV10": {"a_b_c_A": [5.697, 4.881, 5.181], "volume_per_cation_site_A3": 36.02, "by_element": {"Ti": {"coordination": 5.6, "bond_A": 1.969, "bader_charge_e": 2.38}, "Hf": {"coordination": 5.8, "bond_A": 2.079, "bader_charge_e": 2.74}, "O": {"coordination": 2.9, "bond_A": 2.071, "bader_charge_e": -1.36}}}, "r²SCAN": {"a_b_c_A": [5.725, 4.885, 5.199]}, "PBEsol": {"a_b_c_A": [5.699, 4.885, 5.177]}, "LDA": {"a_b_c_A": [5.628, 4.862, 5.125]}, "gap_eV": {"r²SCAN+rVV10": 3.98, "r²SCAN": 3.95, "PBEsol": 3.58, "LDA": 3.63, "HSE06": 5.28}, "last_filled_and_first_empty_levels'_shifts_from_the_polar_phase_eV": {"HSE06": [-0.38, 0.22]}}}, "r²SCAN+rVV10_structure_of_the_polar_phase": {"cell_A": [[10.444, 0.0, 0.0], [0.0, 9.997, 0.0], [0.0, 0.0, 10.059]], "fractional_positions": {"Ti": "0.0198 0.0041 0.0010; 0.2304 0.5038 0.2525", "Hf": "0.0166 0.0092 0.5000; 0.9851 0.2391 0.2472; 0.9834 0.2401 0.7515; 0.0186 0.5096 0.0029; 0.0161 0.5082 0.4983; 0.9864 0.7419 0.2507; 0.9843 0.7423 0.7496; 0.2330 0.0102 0.2483; 0.2322 0.0077 0.7528; 0.2636 0.2423 0.0003; 0.2659 0.2418 0.5001; 0.2328 0.5096 0.7490; 0.2669 0.7405 0.0022; 0.2649 0.7387 0.4962; 0.5152 0.0104 0.0009; 0.5153 0.0085 0.4998; 0.4850 0.2440 0.2522; 0.4831 0.2423 0.7499; 0.5160 0.5100 0.9993; 0.5156 0.5090 0.4991; 0.4826 0.7396 0.2489; 0.4824 0.7419 0.7486; 0.7347 0.0086 0.2485; 0.7337 0.0104 0.7500; 0.7683 0.2400 0.9985; 0.7670 0.2415 0.4993; 0.7351 0.5086 0.2495; 0.7342 0.5101 0.7512; 0.7661 0.7446 0.0021; 0.7659 0.7416 0.4999", "O": "0.1336 0.1469 0.1261; 0.1174 0.1459 0.3761; 0.1334 0.1457 0.6275; 0.1116 0.1405 0.8804; 0.0697 0.4130 0.1850; 0.1864 0.4129 0.4253; 0.0666 0.4101 0.6786; 0.1830 0.4103 0.9282; 0.1396 0.6398 0.1305; 0.1169 0.6437 0.3751; 0.1315 0.6466 0.6257; 0.1164 0.6483 0.8781; 0.0647 0.9122 0.1737; 0.1822 0.9092 0.4268; 0.0655 0.9114 0.6803; 0.1807 0.9139 0.9369; 0.3832 0.1123 0.1262; 0.3663 0.1045 0.3751; 0.3821 0.1047 0.6258; 0.3643 0.1070 0.8762; 0.3125 0.3518 0.1868; 0.4360 0.3364 0.4351; 0.3156 0.3405 0.6811; 0.4332 0.3397 0.9334; 0.3850 0.6075 0.1227; 0.3624 0.6000 0.3688; 0.3816 0.6050 0.6220; 0.3666 0.6053 0.8733; 0.3168 0.8423 0.1804; 0.4335 0.8363 0.4320; 0.3136 0.8389 0.6809; 0.4320 0.8417 0.9296; 0.6348 0.1461 0.1251; 0.6171 0.1455 0.3743; 0.6322 0.1465 0.6245; 0.6154 0.1459 0.8750; 0.5662 0.4121 0.1820; 0.6845 0.4112 0.4308; 0.5655 0.4129 0.6825; 0.6854 0.4119 0.9318; 0.6352 0.6456 0.1246; 0.6164 0.6451 0.3744; 0.6325 0.6458 0.6246; 0.6166 0.6475 0.8751; 0.5650 0.9114 0.1810; 0.6842 0.9120 0.4319; 0.5651 0.9117 0.6813; 0.6838 0.9128 0.9327; 0.8886 0.1004 0.1191; 0.8679 0.1047 0.3723; 0.8825 0.1049 0.6235; 0.8659 0.1070 0.8729; 0.8183 0.3381 0.1806; 0.9350 0.3384 0.4303; 0.8158 0.3397 0.6815; 0.9347 0.3426 0.9310; 0.8860 0.6063 0.1259; 0.8669 0.6050 0.3752; 0.8833 0.6052 0.6254; 0.8676 0.6119 0.8767; 0.8151 0.8370 0.1852; 0.9347 0.8391 0.4318; 0.8158 0.8392 0.6835; 0.9374 0.8526 0.9359"}}, "run_times": ["one phase's search with PET-MAD, and its r²SCAN+rVV10 relaxations in our DFT code, 15 runs (96 atoms): 176 to 948 s each on 4 vCPUs (AMD EPYC).", "one phase's search with PET-MAD, and its r²SCAN+rVV10 relaxations in our DFT code, 5 runs (96 atoms): 135 to 474 s each on 8 vCPUs (AMD EPYC).", "tighter r²SCAN+rVV10 relaxations of the phases in our DFT code, 15 runs (96 atoms): 57 to 197 s each on 8 vCPUs (AMD EPYC, Intel Xeon).", "r²SCAN+rVV10 single points in our DFT code, with a search for lower electronic states and Bader charges (96 atoms): 726 s on 16 vCPUs (AMD EPYC).", "the phases, bands and saddle relaxed again in r²SCAN, in our DFT code, with steps from PET-MAD (96 atoms): 1,391 s on 8 vCPUs (AMD EPYC).", "tighter r²SCAN relaxations of the phases in our DFT code (96 atoms): 259 s on 8 vCPUs (AMD EPYC).", "r²SCAN single points in our DFT code, with a search for lower electronic states (96 atoms): 357 s on 16 vCPUs (AMD EPYC).", "the phases, bands and saddle relaxed again in PBEsol, in our DFT code, with steps from PET-MAD (96 atoms): 917 s on 8 vCPUs (AMD EPYC).", "tighter PBEsol relaxations of the phases in our DFT code (96 atoms): 209 s on 8 vCPUs (AMD EPYC).", "PBEsol single points in our DFT code, with a search for lower electronic states (96 atoms): 92 s on 16 vCPUs (AMD EPYC).", "the phases, bands and saddle relaxed again in LDA, in our DFT code, with steps from PET-MAD (96 atoms): 1,063 s on 8 vCPUs (AMD EPYC).", "tighter LDA relaxations of the phases in our DFT code (96 atoms): 172 s on 8 vCPUs (AMD EPYC).", "LDA single points in our DFT code, with a search for lower electronic states (96 atoms): 82 s on 16 vCPUs (AMD EPYC).", "HSE06 single points in our DFT code, with a search for lower electronic states (96 atoms): 79 s on one H200.", "r²SCAN+rVV10 single points in our DFT code, with a search for lower electronic states, 2 runs (96 atoms): 215 to 226 s each on 8 vCPUs (AMD EPYC).", "HSE06 single points in our DFT code, with a search for lower electronic states (96 atoms): 102 s on one H100."]}